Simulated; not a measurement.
{"material": "amorphous Sc₀.₈Nd₀.₂O₁.₂₉N₀.₁₄ on 4H-SiC", "family": "amorphous insulators on GaN and silicon carbide", "design": {"channel": "4H-SiC", "host": "Sc", "guest": "Nd", "share": 0.2, "nitrogen": 0.1}, "what": "one cell of amorphous Sc₀.₈Nd₀.₂O₁.₂₉N₀.₁₄", "formula": "Nd9Sc35N6O57", "method": "Quenched from the melt with the learned potential PET-MAD, which also gave the vibrations, and relaxed with its cell in r²SCAN (our DFT code). The gap with vibrations is from one snapshot, so its difference from the gap at rest is noisy. A gap is at Γ. It passes over one filled level for every 20 anions, and up to as many empty ones that are spread over fewer than ten atoms. The optical permittivity is from r²SCAN in VASP.", "check_against_measurements": {"summary": "Barriers for holes were compared with 18 photoemission values from three groups, mostly of simple oxides on GaN. A change of insulator within one group's values was 0.63 eV off, against 1.03 eV for predicting no change, but among the metal oxides alone it was hardly better than predicting no change. Barriers for electrons failed the same check (1.6 eV off, no better than no change), and oxynitrides, the interface's own dipole and the other properties are unchecked.", "properties": {"barrier for holes": {"bar": "missed, with an error in a change of 0.63 eV, where 0.5 was allowed and predicting no change gives 1.03", "least_change_taken_as_resolved": "0.65 eV"}}, "failed": {"barrier for electrons": "an error in a change of 1.63 eV, against a bar of 0.50 and 1.60 for predicting no change"}}, "known_limit": "Against 12 measured cases on GaN and SiC, ten of this method's conduction edges were within about 0.8 eV, as often high as low. MgO's was about 3 eV too low, and that of an oxide of Al and Ti 1.5 eV too high. So a change in the barrier for electrons between insulators was no better than predicting none. Where our DFT code holds a lanthanide's 4f shell in the core, it uses pslibrary's PAW files with an added f projector. That projector was set by agreement with VASP, so a repeat in VASP isn't wholly independent.", "caveats": ["The learned potential treated Nd as La. DFT has Nd with its 4f shell in the core, so the edges leave out any 4f levels.", "By our own rule, a cell is partly crystallised if its cations' strongest Bragg peak is over half a perfect crystal's. Glassy ones have 0.15 to 0.4 of it, and some lie between.", "The hybrid's gaps of these glasses can miss those of real films by about 2 eV either way. Silica's is 9.9 eV against a measured 8.9 (Afanas'ev and Stesmans, 2000), and MgO's barriers on GaN are 2.3 eV for holes and 0.1 for electrons, against a measured 1.2 and 2.8 (Supardan and colleagues, 2019)."], "quench_ps": 13.8, "partly_crystallised": false, "gap_ev": {"r2scan": 3.384, "hse06": 4.354, "dielectric_dependent_pbe0": 4.905, "dielectric_dependent_pbe0_with_vibrations": 4.742}, "cations": {"Nd": {"anions_around": 6.889, "median_bond_angstrom": 2.469}, "Sc": {"anions_around": 5.686, "median_bond_angstrom": 2.11}}, "largest_force_left_ev_angstrom": 0.034, "structure_from_learned_potential": {"lattice_angstrom": [[11.31, 0.0, 0.0], [0.0, 11.31, 0.0], [0.0, 0.0, 11.31]], "sites_fractional": [["O", 0.5477, 0.6796, 0.4718], ["Sc", 0.3148, 0.8808, 0.1551], ["Sc", 0.161, 0.152, 0.0161], ["O", 0.8961, 0.2067, 0.237], ["Nd", 0.7559, 0.4764, 0.6869], ["Nd", 0.36, 0.9543, 0.873], ["Nd", 0.4453, 0.1587, 0.1399], ["Sc", 0.6563, 0.5757, 0.3682], ["Sc", 0.2054, 0.9822, 0.6], ["Sc", 0.2955, 0.2186, 0.7178], ["O", 0.1794, 0.3678, 0.7144], ["O", 0.2872, 0.5275, 0.3117], ["O", 0.9427, 0.1526, 0.7661], ["O", 0.509, 0.6028, 0.9899], ["O", 0.8805, 0.425, 0.1258], ["O", 0.8479, 0.9009, 0.0643], ["O", 0.0924, 0.6691, 0.489], ["Sc", 0.0284, 0.8356, 0.0847], ["O", 0.6737, 0.4587, 0.4996], ["O", 0.1844, 0.3081, 0.1076], ["O", 0.4495, 0.3741, 0.0783], ["O", 0.4477, 0.9757, 0.2469], ["O", 0.9831, 0.4405, 0.5689], ["Sc", 0.8589, 0.2556, 0.8932], ["O", 0.9169, 0.4264, 0.86], ["O", 0.2009, 0.1396, 0.8513], ["O", 0.1577, 0.1603, 0.5867], ["O", 0.5951, 0.7813, 0.6896], ["O", 0.6489, 0.8216, 0.9534], ["N", 0.0345, 0.5083, 0.2941], ["O", 0.6391, 0.054, 0.7301], ["O", 0.986, 0.9648, 0.2344], ["Sc", 0.025, 0.3411, 0.2131], ["Sc", 0.8337, 0.8508, 0.2591], ["Sc", 0.3769, 0.9341, 0.403], ["Sc", 0.0315, 0.0072, 0.8269], ["O", 0.2384, 0.5458, 0.0769], ["N", 0.2813, 0.7785, 0.3091], ["O", 0.751, 0.626, 0.8513], ["Sc", 0.7745, 0.1516, 0.6477], ["O", 0.9965, 0.2213, 0.0143], ["Sc", 0.9003, 0.596, 0.2044], ["Sc", 0.575, 0.7448, 0.11], ["O", 0.2896, 0.0379, 0.0684], ["O", 0.3657, 0.0491, 0.6878], ["O", 0.5411, 0.5281, 0.7451], ["O", 0.9265, 0.8606, 0.8144], ["Sc", 0.3081, 0.4089, 0.1779], ["Nd", 0.1297, 0.4508, 0.9038], ["O", 0.5515, 0.9174, 0.4769], ["Sc", 0.0253, 0.2764, 0.6468], ["Sc", 0.382, 0.4557, 0.6831], ["Nd", 0.9895, 0.094, 0.4022], ["O", 0.791, 0.952, 0.3935], ["O", 0.6615, 0.8925, 0.1982], ["Sc", 0.5829, 0.4933, 0.1254], ["Sc", 0.9365, 0.5844, 0.4652], ["O", 0.3435, 0.5833, 0.5604], ["Sc", 0.436, 0.7313, 0.6238], ["O", 0.1914, 0.7766, 0.0697], ["O", 0.4269, 0.1074, 0.4536], ["Sc", 0.8228, 0.7738, 0.9281], ["Sc", 0.749, 0.2827, 0.1599], ["O", 0.9037, 0.207, 0.5397], ["N", 0.7618, 0.1459, 0.0184], ["O", 0.6242, 0.1692, 0.2493], ["Sc", 0.9175, 0.0819, 0.0989], ["Sc", 0.5238, 0.0469, 0.596], ["O", 0.1636, 0.9131, 0.7592], ["O", 0.3504, 0.325, 0.549], ["Nd", 0.7284, 0.8014, 0.5439], ["O", 0.2121, 0.0129, 0.4022], ["N", 0.7314, 0.2798, 0.759], ["O", 0.4202, 0.8097, 0.0415], ["Sc", 0.2734, 0.1952, 0.427], ["Nd", 0.1742, 0.4584, 0.4739], ["Sc", 0.6752, 0.9843, 0.0342], ["Nd", 0.5543, 0.2996, 0.4252], ["Sc", 0.597, 0.1848, 0.8432], ["Sc", 0.4873, 0.4272, 0.9034], ["O", 0.3327, 0.4986, 0.8559], ["O", 0.6543, 0.4112, 0.2641], ["O", 0.9361, 0.6706, 0.0301], ["Sc", 0.1184, 0.8223, 0.3963], ["Sc", 0.1719, 0.638, 0.2137], ["O", 0.5172, 0.6222, 0.2437], ["O", 0.3939, 0.7495, 0.8047], ["Sc", 0.3942, 0.6504, 0.377], ["O", 0.8668, 0.6621, 0.6112], ["N", 0.8079, 0.6769, 0.3552], ["O", 0.1187, 0.2683, 0.3597], ["O", 0.1492, 0.6417, 0.8508], ["Nd", 0.0577, 0.735, 0.6974], ["Sc", 0.6268, 0.0149, 0.3429], ["O", 0.6753, 0.3945, 0.0001], ["O", 0.6537, 0.1406, 0.5066], ["O", 0.3711, 0.2814, 0.2959], ["Sc", 0.8127, 0.5143, 0.9808], ["O", 0.3172, 0.844, 0.5525], ["O", 0.5249, 0.0616, 0.967], ["Sc", 0.5755, 0.6881, 0.8391], ["Sc", 0.3104, 0.6629, 0.9471], ["O", 0.7193, 0.6207, 0.113], ["O", 0.0485, 0.9086, 0.537], ["O", 0.02, 0.7473, 0.2453], ["O", 0.0555, 0.9981, 0.001], ["N", 0.4498, 0.286, 0.7945]]}, "structure_after_r2scan": {"lattice_angstrom": [[11.324, -0.152, -0.31], [-0.152, 11.248, 0.337], [-0.31, 0.337, 11.327]], "sites_fractional": [["O", 0.5618, 0.6626, 0.4794], ["Sc", 0.3187, 0.8802, 0.1578], ["Sc", 0.1621, 0.1532, 0.0128], ["O", 0.8999, 0.1985, 0.2391], ["Nd", 0.7182, 0.4841, 0.6982], ["Nd", 0.3494, 0.9578, 0.8841], ["Nd", 0.4446, 0.1642, 0.1368], ["Sc", 0.6574, 0.5593, 0.3718], ["Sc", 0.2166, 0.9772, 0.6014], ["Sc", 0.3002, 0.214, 0.7138], ["O", 0.1844, 0.365, 0.7139], ["O", 0.2973, 0.526, 0.3062], ["O", 0.9473, 0.166, 0.7782], ["O", 0.506, 0.6123, 0.9879], ["O", 0.8735, 0.4236, 0.1275], ["O", 0.8455, 0.9068, 0.0633], ["O", 0.0824, 0.6619, 0.4981], ["Sc", 0.0261, 0.8383, 0.0882], ["O", 0.6678, 0.437, 0.5077], ["O", 0.2024, 0.3033, 0.0995], ["O", 0.4539, 0.3771, 0.0777], ["O", 0.4492, 0.9839, 0.2497], ["O", 0.9885, 0.4197, 0.5489], ["Sc", 0.8623, 0.2671, 0.8934], ["O", 0.915, 0.4417, 0.8659], ["O", 0.2037, 0.135, 0.8502], ["O", 0.1604, 0.1513, 0.5885], ["O", 0.5833, 0.8156, 0.6819], ["O", 0.6446, 0.8332, 0.9509], ["N", 0.0533, 0.5035, 0.2716], ["O", 0.6419, 0.0578, 0.7472], ["O", 0.9858, 0.96, 0.2416], ["Sc", 0.0314, 0.3348, 0.2007], ["Sc", 0.834, 0.8431, 0.2612], ["Sc", 0.3748, 0.9396, 0.4034], ["Sc", 0.0368, 0.0127, 0.8216], ["O", 0.2374, 0.5451, 0.0687], ["N", 0.2821, 0.778, 0.3157], ["O", 0.7426, 0.6447, 0.8485], ["Sc", 0.7731, 0.1496, 0.6559], ["O", 0.0015, 0.2337, 0.0265], ["Sc", 0.903, 0.5916, 0.208], ["Sc", 0.5757, 0.7448, 0.1101], ["O", 0.288, 0.0401, 0.071], ["O", 0.3783, 0.0502, 0.7046], ["O", 0.5249, 0.558, 0.7384], ["O", 0.9217, 0.8711, 0.8049], ["Sc", 0.3181, 0.4109, 0.1766], ["Nd", 0.1326, 0.4491, 0.8944], ["O", 0.5495, 0.9057, 0.4623], ["Sc", 0.0295, 0.2652, 0.6387], ["Sc", 0.3663, 0.4531, 0.6803], ["Nd", 0.9992, 0.0855, 0.4057], ["O", 0.7927, 0.9329, 0.3959], ["O", 0.6609, 0.8924, 0.1941], ["Sc", 0.5931, 0.4954, 0.1237], ["Sc", 0.9264, 0.5764, 0.4869], ["O", 0.3378, 0.5862, 0.5485], ["Sc", 0.4304, 0.7226, 0.6325], ["O", 0.1877, 0.7832, 0.0684], ["O", 0.4225, 0.1, 0.4789], ["Sc", 0.8184, 0.7899, 0.9257], ["Sc", 0.7536, 0.278, 0.1648], ["O", 0.908, 0.1731, 0.5463], ["N", 0.7615, 0.1564, 0.0198], ["O", 0.6251, 0.1681, 0.2513], ["Sc", 0.9188, 0.083, 0.1014], ["Sc", 0.5303, 0.0075, 0.6124], ["O", 0.1637, 0.9135, 0.7617], ["O", 0.3367, 0.3273, 0.544], ["Nd", 0.7161, 0.7881, 0.5355], ["O", 0.21, 0.0154, 0.4008], ["N", 0.7318, 0.2847, 0.7559], ["O", 0.4192, 0.813, 0.0467], ["Sc", 0.2783, 0.1978, 0.4262], ["Nd", 0.1706, 0.4618, 0.4592], ["Sc", 0.6704, 0.9917, 0.0304], ["Nd", 0.5629, 0.2762, 0.4234], ["Sc", 0.5934, 0.1941, 0.8395], ["Sc", 0.4847, 0.4402, 0.9041], ["O", 0.3273, 0.5063, 0.8516], ["O", 0.6605, 0.4057, 0.2671], ["O", 0.9326, 0.6811, 0.0298], ["Sc", 0.1184, 0.8141, 0.3937], ["Sc", 0.175, 0.6335, 0.2031], ["O", 0.5236, 0.6169, 0.2434], ["O", 0.3918, 0.7618, 0.8058], ["Sc", 0.4025, 0.6474, 0.3777], ["O", 0.8565, 0.6466, 0.6214], ["N", 0.8102, 0.6636, 0.3564], ["O", 0.1215, 0.2667, 0.3552], ["O", 0.1438, 0.6436, 0.843], ["Nd", 0.0417, 0.7464, 0.6975], ["Sc", 0.6301, 0.0034, 0.3379], ["O", 0.667, 0.4142, 0.9838], ["O", 0.6557, 0.1152, 0.5148], ["O", 0.3828, 0.2752, 0.2967], ["Sc", 0.8157, 0.5267, 0.9772], ["O", 0.3304, 0.8518, 0.5604], ["O", 0.5179, 0.0735, 0.9703], ["Sc", 0.5718, 0.7099, 0.8412], ["Sc", 0.3077, 0.664, 0.9399], ["O", 0.7229, 0.6268, 0.1103], ["O", 0.0583, 0.8995, 0.5343], ["O", 0.0203, 0.7419, 0.2455], ["O", 0.0483, 0.0062, 0.9986], ["N", 0.4509, 0.3056, 0.7881]]}, "run_times": ["r²SCAN and HSE06 on the channel's crystal in our DFT code (8 atoms): 8 s on 16 vCPUs (Intel Xeon).", "melt, quench and vibrations of the glass with PET-MAD, 6 runs (107 atoms): 1,344 to 2,649 s each on 4 vCPUs (AMD EPYC, Intel Xeon).", "r²SCAN relaxation of the glass in our DFT code, 6 runs (107 atoms): 160 to 1,058 s each on 16 vCPUs (AMD EPYC, Intel Xeon).", "levels of the glass in our DFT code, once with HSE06 and twice with dielectric-dependent PBE0, 6 runs (107 atoms): 272 to 706 s each on 16 vCPUs (AMD EPYC, Intel Xeon).", "melt and quench of the insulator on the channel with PET-MAD, 10 runs (279 atoms): 768 to 2,705 s each on 16 vCPUs (AMD EPYC, Intel Xeon).", "r²SCAN relaxation of the stack in our DFT code, 10 runs (375 atoms): 224 to 622 s each on 16 vCPUs (AMD EPYC, Intel Xeon)."]}